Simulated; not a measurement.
{"formula": "Ti2Fe2Ni2GaAl", "space_group": "P-4m2", "property": "orbital make-up of the electronic states", "method": {"name": "r²SCAN, with Löwdin's projections of the states", "program": "our DFT code", "known_error": "In our tests on 61 crystals, our DFT code and VASP agreed within 0.05 eV on a centre and 1 point on a share nine times in ten, but another choice of orbitals often changes a share by 10 to 60% of itself, and typically moves a centre by 0.1 eV, or by 0.3 for an early metal's d and 0.7 for a metal's p."}, "notes": ["Our DFT code projects the states on free atoms' orbitals, made orthogonal by Löwdin's method, and our own script averages over energy, so counts and shares are approximate.", "A shell's centre is the mean energy of the middle 80% of its filled states, over all its element's atoms, and its marks are the means around their 10% and 90% points. Its count includes its share of the bonds, so a formally empty shell has one too.", "Energies are from the Fermi level, and states are counted down to −12 eV, or −17 for Ti 3d, Ga 4s, Ga 4p and Al 3p. A shell may have gaps between its marks, so its centre is a mean and needn't be a level. Weight in a distant band can pull a mark far out, and the centre too.", "Densities of states are of both spins, and are converged to about 5%, except beside narrow peaks and in dips. Those at the Fermi level are averaged over about 0.1 eV, so beside a steep edge they take in its tail.", "The rest of the states lies in shells that aren't named, such as most elements' outer s, or in no orbital, as between the atoms. Most metals' empty p shells aren't projected on, so their neighbours' counts and shares take in part of that weight.", "The remaining notes are on the crystal's structure and ground state.", "r²SCAN puts the magnetic metals Cr, Fe and Co too low in energy beside many of their compounds, so one that has been made can seem unstable, most of all where that element is among its competing phases.", "r²SCAN can give a metal moments that are too large, or that the real one lacks, and can choose the wrong order."], "values": {"filled_shells": {"Ti 3d": {"electrons_per_atom": 2.9, "centre_eV": -2.26, "lower_mark_eV": -4.8, "upper_mark_eV": -0.6}, "Fe 3d": {"electrons_per_atom": 7.0, "centre_eV": -1.67, "lower_mark_eV": -3.6, "upper_mark_eV": -0.6}, "Ni 3d": {"electrons_per_atom": 8.8, "centre_eV": -2.55, "lower_mark_eV": -3.7, "upper_mark_eV": -1.3}, "Ga 4s": {"electrons_per_atom": 1.2, "centre_eV": -7.6, "lower_mark_eV": -9.1, "upper_mark_eV": -3.7}, "Ga 4p": {"electrons_per_atom": 2.8, "centre_eV": -3.49, "lower_mark_eV": -5.8, "upper_mark_eV": -1.1}, "Al 3p": {"electrons_per_atom": 2.7, "centre_eV": -3.37, "lower_mark_eV": -5.7, "upper_mark_eV": -1.0}}, "states_at_the_fermi_level_per_eV_per_atom": 0.42, "mean_states_per_eV_per_atom_in_ranges_from_the_fermi_level": {"−1.5 to 0 eV": 1.02, "−0.3 to 0 eV": 0.46, "0 to 0.3 eV": 0.43, "0 to 1.5 eV": 0.56}, "shares_at_the_fermi_level_percent": {"Ti 3d": 28, "Fe 3d": 27, "Ni 3d": 25, "Al 3p": 6, "Ga 4p": 5, "Ga 4s": 1, "the rest": 9}, "states_at_the_fermi_level_per_eV_per_atom_of_its_element": {"Ti 3d": 0.46, "Fe 3d": 0.45, "Ni 3d": 0.42, "Ga 4s": 0.019, "Ga 4p": 0.18, "Al 3p": 0.19}}, "structure": {"cell": {"a": 4.139, "c": 5.84}, "sites": [["Ti", "1a", 0, 0, 0], ["Ti", "1c", 0.5, 0.5, 0.5], ["Fe", "2g", 0, 0.5, 0.2501], ["Ni", "2g", 0, 0.5, 0.7479], ["Ga", "1b", 0.5, 0.5, 0], ["Al", "1d", 0, 0, 0.5]], "relaxed_in": "r²SCAN", "starting_structure": "a calculated one from the Open Quantum Materials Database"}, "ground_state": {"method": "r²SCAN", "program": "our DFT code", "energy_above_hull_meV_per_atom": 27, "magnetic_order": "antiferromagnetic"}, "notes_on_the_results": {"notes": ["Within 1.5 eV of the Fermi level the density of states, per eV and atom and averaged over about 0.1 eV, is highest (1.57) at −0.70 eV. Within 1.5 eV of the Fermi level it is lowest (0.42) at the Fermi level."]}, "run_times": {"this_property": ["Our DFT code, r²SCAN single point with density of states (8 atoms, 486 k-points, 2,816-point k-mesh for the density of states, spin-polarised): 1.7 min on 16 vCPUs (AMD EPYC)."]}}